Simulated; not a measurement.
{"material": "amorphous In₂Si₂O₇ on monolayer WSe₂", "family": "amorphous insulators on monolayer channels", "design": {"channel": "WSe2", "host": "Si", "guest": "In", "share": 0.5, "nitrogen": 0}, "what": "one periodic stack of amorphous In₂Si₂O₇ and monolayer WSe₂, with two interfaces", "formula": "In26W12H8O95Se24Si26", "method": "A stack is periodic, with one perfect trigonal prismatic sheet of 12 formula units between the two faces of a film of the insulator. The film was melted and quenched alone by the learned potential PET-MAD, with every mass set to 25 u, and four hydrogens on each face, which extra anions balance (two H₂O in an oxide). Restraints kept it within 21 Å, the anions apart, and each hydrogen on an anion near its face. That potential, with D3's dispersion, laid the sheet on the film and set the stack's height. Then r²SCAN+rVV10 relaxed its atoms for up to about eight steps at Γ, and r²SCAN at one other k-point lined up the sheet and the film's middle by the potentials at their atoms. The insulator's edges are medians over 6 cells of the glass alone, which PET-MAD quenched and r²SCAN relaxed. They are from PBE0 with 1/ε∞ of exact exchange, in one snapshot of PET-MAD's zero-point and 300 K vibrations. The sheet is cut from the 2H crystal, as r²SCAN+rVV10 relaxes that. Its edges are the free sheet's in HSE06, each moved as spin–orbit coupling moves r²SCAN's. The code is our DFT code, but for the crystal, the spin–orbit shifts and the glass's ε∞, which are VASP's.", "check_against_measurements": {"summary": "This method failed its check, against 20 barriers for holes by photoemission on MoS₂ and WS₂ of one or more layers. A change of insulator was 1.31 eV off (root mean square), where 0.5 was allowed and predicting no change gives 1.28. The values were 1.0 eV off, and the worst, one each of TiO₂ and ZnO, 2.5 eV. Three changes of channel on silica were 0.95 eV off, against 0.57. Six conduction edges by internal photoemission were from 0.4 eV too low to 1.4 eV too high. These figures are from before hydrogen was tethered to the anions in the melt. The channel's gap, which the barrier for electrons subtracts, is unchecked, as are the density, the permittivity and the bonds.", "properties": {}}, "caveats": ["The barriers rest on the dipoles of the film's faces, which the potential and the assumed amount of hydrogen set, and the standard errors leave that out. The potential feels no long-range field, and nothing keeps a film unpolarised. So a stack's barriers are for the film's middle, between faces whose own can differ by 2 eV. An insulator that is grown on a sheet may meet it quite differently, and its screening of the sheet's gap isn't included.", "A stack has a gap if r²SCAN gives it over 0.3 eV at its one k-point. The others are averaged in, and the mean is unsound if they are the majority.", "By our own rule, a cell is partly crystallised if its cations' strongest Bragg peak is over half a perfect crystal's. Glassy ones have 0.15 to 0.4 of it, and some lie between.", "The hybrid's gaps of these glasses can miss those of real films by about 2 eV either way. Silica's is 9.9 eV against a measured 8.9 (Afanas'ev and Stesmans, 2000).", "The quick quench leaves defects in some films, such as molecules of water, or silicon with under four anions."], "against_photoemission": "This very pair wasn't compared. In the check's SiO₂ on multilayer WSe₂, the insulator's conduction edge over the channel's valence edge is 0.41 eV below one group's measured value. This design may miss by another amount.", "this_stack": {"electron_barrier_ev": -0.897, "hole_barrier_ev": 4.329, "r2scan_gap_at_one_k_point_ev": 1.082}, "mean_of_all_stacks": {"electron_barrier_ev": -0.42, "hole_barrier_ev": 3.853, "percent_with_a_gap": 93.75}, "partly_crystallised": false, "strongest_bragg_peak_of_the_cations": 0.15, "closest_pair_across_without_hydrogen": {"atoms": "Se–O", "angstrom": 2.93}, "hydrogens_on_no_anion": 0, "oxygens_with_two_or_more_hydrogens": 1, "silicons_with_under_four_anions": 0, "quench_ps": 14.4, "structure_from_learned_potential": {"lattice_angstrom": [[11.424, 0.0, 0.0], [-5.712, 9.894, 0.0], [0.0, 0.0, 27.68]], "sites_fractional": [["W", 0.1711, 0.6615, 0.0605], ["Se", 0.8374, 0.3274, 0.0015], ["Se", 0.8373, 0.3295, 0.1212], ["W", 0.3364, 0.9948, 0.0612], ["Se", 0.0036, 0.6622, 0.0007], ["Se", 0.0033, 0.6617, 0.1193], ["W", 0.1712, 0.1606, 0.0627], ["Se", 0.8367, 0.8289, 0.0012], ["Se", 0.8366, 0.8273, 0.122], ["W", 0.3368, 0.4941, 0.0612], ["Se", 0.0058, 0.1598, 0.0032], ["Se", 0.0037, 0.1619, 0.1225], ["W", 0.5031, 0.8282, 0.0612], ["Se", 0.1699, 0.4937, 0.0012], ["Se", 0.1707, 0.495, 0.1208], ["W", 0.5026, 0.3275, 0.0615], ["Se", 0.17, 0.9952, 0.0016], ["Se", 0.1701, 0.9929, 0.1222], ["W", 0.6701, 0.6619, 0.0613], ["Se", 0.3358, 0.3262, 0.0015], ["Se", 0.3377, 0.3291, 0.1222], ["W", 0.8375, 0.9943, 0.0622], ["Se", 0.5031, 0.6614, 0.0013], ["Se", 0.5029, 0.6616, 0.1213], ["W", 0.6698, 0.1618, 0.0615], ["Se", 0.3372, 0.829, 0.0007], ["Se", 0.3359, 0.8274, 0.121], ["W", 0.8359, 0.4946, 0.0606], ["Se", 0.503, 0.1611, 0.0013], ["Se", 0.503, 0.1611, 0.1216], ["W", 0.003, 0.8294, 0.0612], ["Se", 0.6689, 0.4944, 0.0011], ["Se", 0.6701, 0.4948, 0.1211], ["W", 0.0044, 0.3276, 0.0617], ["Se", 0.6715, 0.9955, 0.0016], ["Se", 0.6696, 0.9949, 0.1214], ["O", 0.5645, 0.4088, 0.6371], ["Si", 0.9464, 0.0856, 0.5832], ["Si", 0.4164, 0.6664, 0.5764], ["Si", 0.691, 0.2201, 0.3693], ["O", 0.9539, 0.9246, 0.3544], ["O", 0.2891, 0.3951, 0.3286], ["O", 0.8332, 0.0381, 0.2758], ["O", 0.9477, 0.5952, 0.4789], ["In", 0.169, 0.4939, 0.8346], ["O", 0.4718, 0.9133, 0.8159], ["O", 0.6503, 0.0271, 0.5044], ["O", 0.4744, 0.4351, 0.7287], ["Si", 0.6152, 0.0303, 0.7969], ["O", 0.1851, 0.1342, 0.2945], ["O", 0.9769, 0.1379, 0.7589], ["Si", 0.9204, 0.3121, 0.5341], ["Si", 0.6261, 0.4946, 0.4841], ["In", 0.8981, 0.5345, 0.4083], ["Si", 0.9284, 0.6837, 0.8044], ["O", 0.7758, 0.8987, 0.6937], ["O", 0.2166, 0.0067, 0.5084], ["Si", 0.4027, 0.56, 0.4789], ["O", 0.2811, 0.4939, 0.439], ["O", 0.386, 0.2616, 0.4049], ["O", 0.0347, 0.7731, 0.846], ["O", 0.4148, 0.3647, 0.2664], ["In", 0.5888, 0.8321, 0.4062], ["O", 0.9688, 0.3509, 0.8261], ["O", 0.5482, 0.4778, 0.352], ["O", 0.9958, 0.6623, 0.7528], ["O", 0.8715, 0.5264, 0.6342], ["O", 0.6213, 0.1788, 0.7905], ["O", 0.7858, 0.9723, 0.5818], ["Si", 0.3198, 0.8061, 0.7985], ["O", 0.3468, 0.5496, 0.5336], ["O", 0.8412, 0.3561, 0.3689], ["In", 0.4531, 0.4233, 0.5768], ["O", 0.3003, 0.6149, 0.616], ["O", 0.2992, 0.7351, 0.746], ["In", 0.9865, 0.5135, 0.6901], ["Si", 0.9397, 0.7148, 0.265], ["O", 0.324, 0.1712, 0.7953], ["O", 0.3716, 0.2446, 0.5415], ["O", 0.1893, 0.3959, 0.8947], ["Si", 0.4122, 0.0739, 0.6473], ["In", 0.6396, 0.0437, 0.582], ["O", 0.7545, 0.1053, 0.6604], ["In", 0.183, 0.2215, 0.7763], ["O", 0.1581, 0.3087, 0.2406], ["In", 0.0315, 0.3832, 0.3488], ["O", 0.781, 0.2677, 0.5636], ["In", 0.1857, 0.1223, 0.6523], ["O", 0.6953, 0.6316, 0.6861], ["In", 0.4849, 0.2252, 0.7535], ["Si", 0.0982, 0.0425, 0.4997], ["O", 0.7264, 0.0453, 0.8345], ["O", 0.9473, 0.21, 0.9082], ["O", 0.08, 0.4665, 0.2826], ["O", 0.0836, 0.9139, 0.6721], ["O", 0.4693, 0.4634, 0.4796], ["O", 0.8789, 0.6931, 0.3965], ["Si", 0.1445, 0.624, 0.2673], ["O", 0.1397, 0.6315, 0.2087], ["O", 0.4164, 0.6936, 0.3615], ["O", 0.8263, 0.6968, 0.3047], ["O", 0.2804, 0.3501, 0.6196], ["In", 0.2734, 0.6785, 0.4139], ["O", 0.6949, 0.1138, 0.3326], ["O", 0.1223, 0.162, 0.462], ["In", 0.1704, 0.9783, 0.844], ["O", 0.8777, 0.2556, 0.4783], ["O", 0.9952, 0.8608, 0.2408], ["Si", 0.4075, 0.5263, 0.7478], ["O", 0.0844, 0.3991, 0.6615], ["O", 0.0007, 0.1094, 0.6381], ["O", 0.7178, 0.6537, 0.4815], ["O", 0.5611, 0.1519, 0.6227], ["O", 0.4872, 0.6194, 0.2845], ["O", 0.9726, 0.9154, 0.4722], ["Si", 0.5367, 0.3559, 0.3875], ["O", 0.3046, 0.7086, 0.2809], ["O", 0.5211, 0.6712, 0.7657], ["O", 0.0507, 0.2301, 0.3772], ["In", 0.3486, 0.741, 0.674], ["O", 0.5581, 0.8512, 0.6551], ["O", 0.3804, 0.1626, 0.686], ["O", 0.8606, 0.7634, 0.5873], ["Si", 0.6909, 0.0283, 0.2845], ["O", 0.8702, 0.5917, 0.2252], ["O", 0.8187, 0.5296, 0.8207], ["O", 0.0866, 0.5595, 0.3874], ["In", 0.7052, 0.3722, 0.6002], ["In", 0.9278, 0.1417, 0.832], ["O", 0.2578, 0.9084, 0.788], ["O", 0.2213, 0.6979, 0.4879], ["Si", 0.676, 0.9646, 0.6893], ["O", 0.297, 0.0346, 0.9017], ["O", 0.6345, 0.9826, 0.743], ["O", 0.0638, 0.7253, 0.5521], ["O", 0.8615, 0.778, 0.7919], ["In", 0.0073, 0.7419, 0.6233], ["O", 0.2511, 0.6926, 0.8396], ["O", 0.6393, 0.4395, 0.5372], ["Si", 0.229, 0.4047, 0.6642], ["O", 0.3363, 0.5377, 0.6973], ["In", 0.2425, 0.3115, 0.4087], ["O", 0.6593, 0.1639, 0.4242], ["O", 0.2884, 0.4404, 0.7877], ["O", 0.5405, 0.6373, 0.5911], ["In", 0.8969, 0.7406, 0.5145], ["Si", 0.4423, 0.7264, 0.3044], ["O", 0.4735, 0.8235, 0.5618], ["O", 0.5673, 0.8757, 0.2953], ["O", 0.0923, 0.1137, 0.8419], ["O", 0.7719, 0.0179, 0.4272], ["O", 0.1361, 0.6975, 0.6656], ["O", 0.9816, 0.2278, 0.5589], ["O", 0.6614, 0.3851, 0.7226], ["O", 0.6978, 0.7685, 0.3698], ["O", 0.0469, 0.0465, 0.5543], ["O", 0.1948, 0.2728, 0.7015], ["In", 0.8145, 0.369, 0.7898], ["Si", 0.8302, 0.7619, 0.3579], ["In", 0.1656, 0.8388, 0.7218], ["In", 0.9876, 0.0024, 0.2826], ["O", 0.5872, 0.2709, 0.3555], ["O", 0.8865, 0.3403, 0.7266], ["Si", 0.3418, 0.0945, 0.5458], ["O", 0.4302, 0.8795, 0.4223], ["O", 0.297, 0.0516, 0.6044], ["O", 0.4968, 0.7169, 0.4675], ["O", 0.6498, 0.0926, 0.2395], ["Si", 0.4531, 0.4784, 0.3091], ["O", 0.6464, 0.4241, 0.4336], ["In", 0.7172, 0.7818, 0.626], ["In", 0.7193, 0.7521, 0.7474], ["Si", 0.7404, 0.1189, 0.4609], ["O", 0.4498, 0.0477, 0.5358], ["Si", 0.6051, 0.4685, 0.6921], ["Si", 0.0741, 0.6213, 0.5143], ["O", 0.0577, 0.6907, 0.2894], ["In", 0.947, 0.2094, 0.695], ["In", 0.4287, 0.885, 0.4964], ["O", 0.0316, 0.4711, 0.5348], ["Si", 0.2513, 0.287, 0.2794], ["O", 0.3707, 0.9364, 0.6751], ["In", 0.9574, 0.038, 0.4128], ["H", 0.0493, 0.6047, 0.1977], ["H", 0.1285, 0.3736, 0.2496], ["H", 0.6684, 0.0712, 0.2078], ["H", 0.7951, 0.5842, 0.2069], ["H", 0.0481, 0.2863, 0.9061], ["H", 0.8971, 0.2573, 0.9077], ["H", 0.2371, 0.349, 0.8865], ["H", 0.3833, 0.1063, 0.891]]}, "structure_after_r2scan": {"lattice_angstrom": [[11.424, 0.0, 0.0], [-5.712, 9.894, 0.0], [0.0, 0.0, 27.68]], "sites_fractional": [["W", 0.1375, 0.5416, 0.0612], ["Se", 0.8033, 0.2067, 0.0021], ["Se", 0.8021, 0.2074, 0.1217], ["W", 0.3031, 0.8739, 0.0608], ["Se", 0.97, 0.5406, 0.0004], ["Se", 0.9685, 0.5393, 0.1201], ["W", 0.1367, 0.0397, 0.0619], ["Se", 0.8031, 0.7082, 0.0009], ["Se", 0.8028, 0.7067, 0.1209], ["W", 0.3034, 0.3741, 0.0622], ["Se", 0.9706, 0.0403, 0.002], ["Se", 0.9703, 0.04, 0.1227], ["W", 0.4711, 0.7077, 0.0606], ["Se", 0.1366, 0.3735, 0.0026], ["Se", 0.1371, 0.3759, 0.1225], ["W", 0.4698, 0.2071, 0.0615], ["Se", 0.1366, 0.8746, 0.0005], ["Se", 0.1369, 0.8728, 0.1218], ["W", 0.6359, 0.5397, 0.0609], ["Se", 0.3025, 0.2074, 0.0016], ["Se", 0.3035, 0.207, 0.1223], ["W", 0.8032, 0.8747, 0.0617], ["Se", 0.4688, 0.5391, 0.0008], ["Se", 0.471, 0.5419, 0.1217], ["W", 0.6351, 0.0395, 0.0616], ["Se", 0.3037, 0.7075, 0.0002], ["Se", 0.3062, 0.7083, 0.1207], ["W", 0.8017, 0.374, 0.0609], ["Se", 0.4697, 0.0407, 0.0007], ["Se", 0.4686, 0.0397, 0.1218], ["W", 0.9705, 0.7079, 0.0608], ["Se", 0.6354, 0.3732, 0.0005], ["Se", 0.6362, 0.374, 0.1217], ["W", 0.9706, 0.2068, 0.0624], ["Se", 0.6379, 0.8751, 0.0007], ["Se", 0.6357, 0.8735, 0.1219], ["O", 0.5696, 0.4418, 0.634], ["Si", 0.9547, 0.1161, 0.5836], ["Si", 0.4233, 0.6991, 0.5754], ["Si", 0.6934, 0.2469, 0.3699], ["O", 0.9649, 0.953, 0.3549], ["O", 0.295, 0.4236, 0.3301], ["O", 0.8461, 0.0751, 0.2841], ["O", 0.9554, 0.6205, 0.4775], ["In", 0.1844, 0.5208, 0.8365], ["O", 0.4791, 0.9423, 0.8145], ["O", 0.6585, 0.0591, 0.5046], ["O", 0.4873, 0.4698, 0.7266], ["Si", 0.6227, 0.059, 0.7958], ["O", 0.1963, 0.1569, 0.3013], ["O", 0.9893, 0.1664, 0.759], ["Si", 0.9286, 0.3426, 0.5347], ["Si", 0.634, 0.5244, 0.4836], ["In", 0.9086, 0.5622, 0.4061], ["Si", 0.926, 0.6987, 0.8034], ["O", 0.7812, 0.928, 0.6921], ["O", 0.221, 0.0351, 0.5074], ["Si", 0.413, 0.5944, 0.4782], ["O", 0.2925, 0.5287, 0.438], ["O", 0.3915, 0.2938, 0.4058], ["O", 0.0327, 0.7815, 0.8454], ["O", 0.4165, 0.3899, 0.2675], ["In", 0.5976, 0.8663, 0.4054], ["O", 0.9844, 0.3712, 0.831], ["O", 0.5543, 0.5077, 0.3518], ["O", 0.9962, 0.6847, 0.7514], ["O", 0.8762, 0.5528, 0.6334], ["O", 0.6321, 0.2082, 0.7893], ["O", 0.7941, 0.0025, 0.5814], ["Si", 0.3268, 0.8333, 0.7982], ["O", 0.3546, 0.582, 0.5327], ["O", 0.8453, 0.3808, 0.3667], ["In", 0.4559, 0.454, 0.5748], ["O", 0.3054, 0.6506, 0.6139], ["O", 0.3046, 0.7623, 0.7454], ["In", 0.9843, 0.5389, 0.6916], ["Si", 0.9446, 0.7409, 0.2662], ["O", 0.3441, 0.2066, 0.7934], ["O", 0.3755, 0.2735, 0.5407], ["O", 0.2068, 0.4116, 0.8901], ["Si", 0.4171, 0.1016, 0.6463], ["In", 0.6465, 0.0715, 0.582], ["O", 0.7643, 0.138, 0.6602], ["In", 0.1973, 0.2488, 0.7774], ["O", 0.1451, 0.3095, 0.2477], ["In", 0.0354, 0.4071, 0.3449], ["O", 0.7883, 0.2972, 0.5636], ["In", 0.1923, 0.1494, 0.6529], ["O", 0.706, 0.6649, 0.6835], ["In", 0.5028, 0.2634, 0.7516], ["Si", 0.1037, 0.0729, 0.4994], ["O", 0.7375, 0.0758, 0.8321], ["O", 0.9742, 0.1989, 0.9095], ["O", 0.0857, 0.493, 0.2793], ["O", 0.0889, 0.9405, 0.6719], ["O", 0.4776, 0.4958, 0.4803], ["O", 0.8898, 0.723, 0.3983], ["Si", 0.1491, 0.6525, 0.2664], ["O", 0.1486, 0.6711, 0.2085], ["O", 0.429, 0.7291, 0.3605], ["O", 0.8323, 0.7223, 0.3068], ["O", 0.2845, 0.3791, 0.6186], ["In", 0.2804, 0.7087, 0.4117], ["O", 0.6851, 0.129, 0.336], ["O", 0.1279, 0.1926, 0.462], ["In", 0.1674, 0.9855, 0.8468], ["O", 0.8873, 0.2868, 0.4788], ["O", 0.0016, 0.8884, 0.243], ["Si", 0.4161, 0.5571, 0.7457], ["O", 0.0901, 0.4271, 0.6625], ["O", 0.0078, 0.1373, 0.6386], ["O", 0.7253, 0.6836, 0.482], ["O", 0.5662, 0.1787, 0.6217], ["O", 0.4911, 0.6464, 0.284], ["O", 0.9773, 0.946, 0.472], ["Si", 0.5417, 0.3858, 0.3875], ["O", 0.3083, 0.7352, 0.2816], ["O", 0.5286, 0.704, 0.7625], ["O", 0.0555, 0.2591, 0.3773], ["In", 0.3536, 0.7694, 0.6735], ["O", 0.5645, 0.887, 0.6528], ["O", 0.3884, 0.1932, 0.6844], ["O", 0.8697, 0.7925, 0.586], ["Si", 0.6989, 0.0584, 0.2859], ["O", 0.8729, 0.6191, 0.2266], ["O", 0.8153, 0.5438, 0.8183], ["O", 0.0944, 0.5823, 0.3854], ["In", 0.709, 0.3994, 0.5996], ["In", 0.9394, 0.1607, 0.8326], ["O", 0.2585, 0.9306, 0.7886], ["O", 0.2287, 0.7275, 0.4862], ["Si", 0.6828, 0.9956, 0.6881], ["O", 0.2942, 0.043, 0.9035], ["O", 0.6399, 0.0114, 0.7417], ["O", 0.0714, 0.7532, 0.5509], ["O", 0.8596, 0.7943, 0.7926], ["In", 0.0137, 0.7675, 0.6225], ["O", 0.2611, 0.7192, 0.8391], ["O", 0.6459, 0.4658, 0.5359], ["Si", 0.2335, 0.4302, 0.6643], ["O", 0.3441, 0.567, 0.6949], ["In", 0.2467, 0.3423, 0.4093], ["O", 0.6672, 0.1988, 0.4258], ["O", 0.2983, 0.4699, 0.7853], ["O", 0.5461, 0.6688, 0.5909], ["In", 0.9068, 0.7693, 0.5129], ["Si", 0.4493, 0.7568, 0.3028], ["O", 0.4822, 0.8558, 0.5602], ["O", 0.5748, 0.9033, 0.2907], ["O", 0.0977, 0.1211, 0.8375], ["O", 0.7793, 0.0511, 0.4273], ["O", 0.1384, 0.7221, 0.666], ["O", 0.9897, 0.2586, 0.5598], ["O", 0.6724, 0.4157, 0.7162], ["O", 0.7105, 0.8012, 0.3725], ["O", 0.0546, 0.0776, 0.5541], ["O", 0.2045, 0.3015, 0.7015], ["In", 0.8304, 0.3851, 0.7964], ["Si", 0.841, 0.7916, 0.3592], ["In", 0.1686, 0.8634, 0.722], ["In", 0.9987, 0.0341, 0.2831], ["O", 0.5904, 0.2985, 0.356], ["O", 0.8982, 0.3684, 0.7302], ["Si", 0.3464, 0.1234, 0.5448], ["O", 0.4367, 0.9101, 0.4214], ["O", 0.3022, 0.0794, 0.6033], ["O", 0.5082, 0.751, 0.4671], ["O", 0.6687, 0.1296, 0.2407], ["Si", 0.4579, 0.5066, 0.309], ["O", 0.6527, 0.455, 0.4329], ["In", 0.7267, 0.8123, 0.6242], ["In", 0.7276, 0.7828, 0.7459], ["Si", 0.749, 0.1518, 0.4613], ["O", 0.4553, 0.0783, 0.5342], ["Si", 0.6145, 0.5013, 0.6889], ["Si", 0.0823, 0.6494, 0.5131], ["O", 0.0597, 0.713, 0.2912], ["In", 0.9547, 0.2378, 0.6965], ["In", 0.4364, 0.9165, 0.4951], ["O", 0.0413, 0.501, 0.535], ["Si", 0.256, 0.3068, 0.2835], ["O", 0.3731, 0.9639, 0.6745], ["In", 0.9624, 0.0666, 0.4118], ["H", 0.0593, 0.6403, 0.1954], ["H", 0.1304, 0.3874, 0.2487], ["H", 0.7395, 0.175, 0.217], ["H", 0.8196, 0.63, 0.2017], ["H", 0.0679, 0.28, 0.9079], ["H", 0.9164, 0.23, 0.9232], ["H", 0.2969, 0.4297, 0.8966], ["H", 0.357, 0.1382, 0.9]]}, "definitions": "The barrier for holes is the channel's valence edge less the insulator's, and that for electrons is the insulator's conduction edge less the channel's. By our own rule, the glass's valence edge passes over one filled level for every 20 anions, which in oxides usually puts it 0.2 to 0.7 eV under the highest, and with nitrogen can put it further. Its conduction edge passes over up to as many empty levels that are spread over fewer than ten atoms.", "run_times": ["r²SCAN and HSE06 on the channel in our DFT code, 2 runs (3 to 12 atoms): 24 to 45 s each on 16 vCPUs (AMD EPYC, Intel Xeon).", "melt, quench and vibrations of the glass with PET-MAD, 6 runs (121 atoms): 1,505 to 3,036 s each on 4 vCPUs (AMD EPYC, Intel Xeon).", "r²SCAN relaxation of the glass in our DFT code, 6 runs (121 atoms): 483 to 802 s each on 16 vCPUs (AMD EPYC, Intel Xeon).", "levels of the glass in our DFT code, once with HSE06 and twice with dielectric-dependent PBE0, 6 runs (121 atoms): 249 to 633 s each on 16 vCPUs (AMD EPYC, Intel Xeon).", "melt and quench of the film with PET-MAD, 16 runs (155 atoms): 1,065 to 4,003 s each on 4 vCPUs (AMD EPYC, Intel Xeon).", "relaxation of the sheet on the film with PET-MAD and D3, 16 runs (191 atoms): 547 to 1,160 s each on 4 vCPUs (AMD EPYC).", "r²SCAN+rVV10 relaxation of the stack in our DFT code, 16 runs (191 atoms): 89 to 227 s each on 16 vCPUs (AMD EPYC)."]}